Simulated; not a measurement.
{"formula": "SiSe2", "space_group": "Ibam", "property": "relaxed structure and ground state", "method": {"name": "r²SCAN-L", "program": "VASP 6.6.1", "in_general": "The crystal is relaxed with density functional theory in VASP, a plane-wave PAW code, using r²SCAN-L, a meta-GGA functional that takes the density's Laplacian in place of the orbitals' kinetic energy, with spin. DFT starts from a learned potential's guess (PET-MAD or PET-OMat) where that lies near the starting structure, and from the starting structure too where the guess goes far. A few collinear magnetic orders are tried wherever a moment survives, and the relaxation keeps the starting symmetry unless such an order lowers it. All this is at 0 K, for perfectly ordered crystals, without zero-point energy, spin–orbit coupling, a Hubbard U or long-range dispersion forces. VASP gives the energies, forces and stresses, and our own optimiser moves the atoms and the cell, with the stress corrected for the finite cutoff. With moments it converges badly in VASP at these settings. In our tests on 16 small magnets a tenth of its runs failed, and only four crystals had a result after four or more hours on 16 CPUs. Four elements that it doesn't take here converged in it to energies that seem too low by over 0.1 eV per atom, and a compound could do the same.", "caveats": ["In our tests this functional took one or more elements, which it isn't run on, to energies that seem too low by over 0.1 eV per atom. A compound could do the same."]}, "values": {"volume_Å3_per_atom": 30.16, "density_g_per_cm3": 3.41, "formation_energy_eV_per_atom": -0.459, "band_gap_eV": 2.05, "least_direct_gap_eV": 2.16, "magnetic_order": "none"}, "structure": {"cell": {"a": 6.241, "b": 9.829, "c": 5.899}, "sites": [["Si", "4a", 0, 0, 0.25], ["Se", "8j", 0.2041, 0.1218, 0]], "relaxed_in": "r²SCAN-L", "starting_structure": "a measured one from the Crystallography Open Database", "before_relaxation": {"space_group": "Ibam", "cell": {"a": 5.998, "b": 9.669, "c": 5.851}, "sites": [["Si", "4a", 0, 0, 0.25], ["Se", "8j", 0.2116, 0.1234, 0]]}}, "measured": ["Measured at an unlisted temperature: a = 5.998 Å, b = 9.669 Å and c = 5.851 Å (Peters and Krebs, Acta Crystallographica B 38, 1270, 1982; COD 2107125). The relaxed volume is 6.6% larger. In the measured cell, the relaxed fractional coordinates put every atom within 0.05 Å of its measured place."], "notes_on_the_results": {"notes": ["Relaxed SiSe₂: space group Ibam, 6 atoms in the primitive cell, 30.16 Å³ per atom, 3.41 g/cm³", "Neighbours: Si has 4 Se at 2.29 Å [SiSe₄ tetrahedron, angles 100 to 117°]. Se has 2 Si at 2.29 Å (80° apart). The shortest Si–Si distance is 2.95 Å.", "The strongest bonds, judged by their lengths, form chains, and the shortest contact between those is Se–Se at 3.92 Å.", "Formation energy: −0.459 eV per atom, from Si (space group Fd-3m) and trigonal Se (space group P3_121).", "Magnetism: no moments survive from a start with parallel spins.", "Band gap (r²SCAN-L): 2.05 eV, indirect, from a point near k = (0.62, 0, 0) to the zone-boundary point k = (0, 1, 0). The least direct gap is 2.16 eV, at the zone-boundary point k = (0, 1, 0). Here k is in the reciprocal axes of the conventional cell."]}, "run_times": {"this_calculation": ["VASP, r²SCAN-L single point (6 atoms, 3×3×3 k-mesh, spin-polarised, light settings): 2.2 min on 4 vCPUs (AMD EPYC).", "The learned potential PET-OMat, finite-difference Hessian to precondition DFT's relaxation, 2 runs (6 atoms): 8 to 12 s each on 4 vCPUs (AMD EPYC).", "VASP, r²SCAN-L relaxation (6 atoms, 3×3×3 k-mesh, 5 steps): 8.5 min on 4 vCPUs (Intel Xeon).", "VASP, r²SCAN-L relaxation (6 atoms, 5×5×5 k-mesh, 3 steps): 8.1 min on 16 vCPUs (Intel Xeon).", "VASP, r²SCAN-L single point with band energies (6 atoms, 48 k-points, bands at 88 k-points): 2.8 min on 4 vCPUs (AMD EPYC).", "Together these used 3.1 vCPU-hours."]}}